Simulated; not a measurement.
{"formula": "CuTiS2", "space_group": "R3m", "property": "magnetic ground state among collinear orders", "method": {"name": "r²SCAN", "program": "dft", "known_error": "On metals with no moment on V to Ni or in an f shell in our tests, it told rightly whether a magnet has a net moment or is an antiferromagnet in 4 of 7, gave moments to 7 of 18 that have no magnetic order, and made weak magnets' moments several times too large. Its competing phases and elements may have used any of our builds. Put on one zero, their energies agreed within 0.13 meV per atom in nine of ten, but about one magnetic run in fifty ended in another state."}, "notes": ["The moments are spins alone, and a site's is that within a sphere whose radius is about 0.4 of its atom's shortest bond.", "Without a U, r²SCAN can turn an insulating sulfide or selenide with moments into a metal, as r²SCAN did GaV₄S₈ in our tests, though most such metals had no gap in HSE06 either.", "r²SCAN can give a metal moments that are too large, or that the real one lacks, and can choose the wrong order."], "caution": "Some of these results are doubtful; see the notes after them.", "values": {"magnetic_order": "ferromagnetic", "kind_of_order_is_decided_in_this_method": true, "net_moment_μB_per_formula_unit": 0.83, "magnetisation_T": 0.15, "site_moments_μB": {"Ti": 0.57}, "spin_polarisation_at_fermi_level_percent": -56, "list_of_orders": [{"order": "parallel spins", "energy_meV_per_magnetic_atom": 0}, {"order": "spins opposed in none of the Ti–Ti pairs at 3.42 Å, none at 5.92 Å and all at 6.75 Å", "energy_meV_per_magnetic_atom": 4.6}, {"order": "spins opposed in 1/3 of the Ti–Ti pairs at 3.42 Å, 2/3 at 5.92 Å and 1/6 at 6.75 Å (0.2 to 0.6 μB on Ti)", "energy_meV_per_magnetic_atom": 8.8}, {"order": "spins opposed in 2/3 of the Ti–Ti pairs at 3.42 Å, 2/3 at 5.92 Å and 1/3 at 6.75 Å (0.2 μB on Ti)", "energy_meV_per_magnetic_atom": 39}]}, "structure": {"cell": {"a": 3.416, "c": 19.369}, "sites": [["Cu", "3a", 0, 0, 0], ["Ti", "3a", 0, 0, 0.1452], ["S", "3a", 0, 0, 0.7311], ["S", "3a", 0, 0, 0.887]], "relaxed_in": "r²SCAN", "starting_structure": "a calculated one from the Alexandria database"}, "ground_state": {"method": "r²SCAN", "program": "dft", "energy_above_hull_meV_per_atom": 86}, "notes_on_the_results": {"notes": ["By their coarse meshes of k-points, the list's energies can be several meV off.", "The polarisation is averaged over about 0.1 eV, and is negative since it favours the minority spin.", "This is the lowest state found from eight collinear starts. The list's distances and energies, per Ti, are from rougher runs with fewer k-points, on the structure relaxed from parallel spins. With the full k-points, and relaxed only where that promised a gain, the best other state lies 5.9 meV per Ti higher. The list leaves out further states, from +41 up.", "It isn't a half-metal: the minority spin has a gap of 0.67 eV, but the Fermi level lies 0.10 eV above it."]}}